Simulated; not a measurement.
{"formula": "Hf6P2N", "space_group": "C2/m", "property": "electric field gradients and quadrupole couplings", "method": {"name": "r²SCAN", "program": "dft", "known_error": "In our tests on 74 crystals, 83 quadrupole couplings of various elements lay typically 10% from the measured ones, and within 25% four times in five, though small ones can be far off."}, "notes": ["The gradients are for atoms at rest. Vzz is the tensor's principal value of largest size. A coupling is the size of eQVzz/h, for the isotope's tabulated quadrupole moment Q (Stone, IAEA, INDC(NDS)-0833, 2021). A site's number counts its element's sites in the structure's order.", "Spin–orbit coupling is left out, which can move the gradients at and beside Hf. In our tests it moved some heavy elements' by next to nothing, and Bi's in Bi₂Se₃ by over half."], "caution": "Some of these results are doubtful; see the notes after them.", "structure": {"cell": {"a": 10.76, "b": 3.425, "c": 8.306, "beta": 91.04}, "sites": [["Hf", "4i", 0.0604, 0, 0.7465], ["Hf", "4i", 0.3595, 0, 0.5573], ["Hf", "4i", 0.3647, 0, 0.9503], ["P", "4i", 0.2501, 0, 0.2497], ["N", "2a", 0, 0, 0]], "relaxed_in": "r²SCAN", "starting_structure": "a calculated one, made by putting other elements into a structure from the Materials Project or the Crystallography Open Database and relaxing it with the learned potential PET-OMat"}, "values": {"sites": {"Hf1": {"Vzz_1e21_V_per_m2": 25.0, "asymmetry": 0.13, "isotope": "177Hf", "quadrupole_coupling_size_MHz": 2035, "highest_NQR_line_MHz": 435}, "Hf2": {"Vzz_1e21_V_per_m2": -5.37, "asymmetry": 0.29, "isotope": "177Hf", "quadrupole_coupling_size_MHz": 438, "highest_NQR_line_MHz": 93.0}, "Hf3": {"Vzz_1e21_V_per_m2": 5.97, "asymmetry": 0.64, "isotope": "177Hf", "quadrupole_coupling_size_MHz": 487, "highest_NQR_line_MHz": 99.8}, "P": {"Vzz_1e21_V_per_m2": -2.69, "asymmetry": 0.6}, "N": {"Vzz_1e21_V_per_m2": 1.39, "asymmetry": 0.83, "Vzz_axis": "along b", "isotope": "14N", "quadrupole_coupling_size_MHz": 0.687, "highest_NQR_line_MHz": 0.658}}}, "ground_state": {"method": "r²SCAN", "program": "dft", "energy_above_hull_meV_per_atom": 19, "magnetic_order": "none"}, "notes_on_the_results": {"notes": ["By Löwdin's projections, N's p orbital along the axis of Vzz holds 1.36 electrons, and the two across it 1.41 each on average. These counts move charge from anions to cations, so they compare only between sites with like neighbours, and to about 0.03 electron. In our tests an imbalance of under 0.2 electron followed the gradient poorly.", "At Hf1, Hf2, Hf3 and P, a coarser mesh of k-points may change the gradient by up to a quarter, or by 0.04 × 10²¹ V/m² where it is small.", "Where the asymmetry is near 1, Vzz's sign and axis say little."]}, "run_times": {"this_property": ["r²SCAN single point with electric field gradients, 2 runs (9 atoms): 23 s (1,280 k-points) and 50 s (2,688 k-points) on 16 vCPUs (AMD EPYC).", "r²SCAN single point (9 atoms, 576 k-points): 19 s on 16 vCPUs (AMD EPYC).", "Together these used 25 vCPU-minutes."]}}